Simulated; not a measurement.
{"formula": "TiNb12Al3", "space_group": "Pmmm", "property": "orbital make-up of the electronic states", "method": {"name": "r²SCAN, with Löwdin's projections of the states", "program": "our DFT code", "known_error": "In our tests on 61 crystals, our DFT code and VASP agreed within 0.05 eV on a centre and 1 point on a share nine times in ten, but another choice of orbitals often changes a share by 10 to 60% of itself, and typically moves a centre by 0.1 eV, or by 0.3 for an early metal's d and 0.7 for a metal's p."}, "notes": ["Our DFT code projects the states on free atoms' orbitals, made orthogonal by Löwdin's method, and our own script averages over energy, so counts and shares are approximate.", "A shell's centre is the mean energy of the middle 80% of its filled states, over all its element's atoms, and its marks are the means around their 10% and 90% points. Its count includes its share of the bonds, so a formally empty shell has one too.", "Energies are from the Fermi level, and states are counted down to −17 eV. A shell may have gaps between its marks, so its centre is a mean and needn't be a level. Weight in a distant band can pull a mark far out, and the centre too.", "Densities of states are of both spins, and are converged to about 5%, except beside narrow peaks and in dips. Those at the Fermi level are averaged over about 0.1 eV, so beside a steep edge they take in its tail.", "The rest of the states lies in shells that aren't named, such as most elements' outer s, or in no orbital, as between the atoms. Most metals' empty p shells aren't projected on, so their neighbours' counts and shares take in part of that weight."], "values": {"filled_shells": {"Ti 3d": {"electrons_per_atom": 2.7, "centre_eV": -1.27, "lower_mark_eV": -3.0, "upper_mark_eV": -0.3}, "Nb 4d": {"electrons_per_atom": 4.3, "centre_eV": -1.79, "lower_mark_eV": -3.6, "upper_mark_eV": -0.4}, "Al 3p": {"electrons_per_atom": 2.2, "centre_eV": -2.43, "lower_mark_eV": -4.1, "upper_mark_eV": -0.7}}, "states_at_the_fermi_level_per_eV_per_atom": 1.17, "mean_states_per_eV_per_atom_in_ranges_from_the_fermi_level": {"−1.5 to 0 eV": 1.12, "−0.3 to 0 eV": 1.16, "0 to 0.3 eV": 1.19, "0 to 1.5 eV": 0.68}, "shares_at_the_fermi_level_percent": {"Nb 4d": 79, "Ti 3d": 6, "Al 3p": 5, "the rest": 10}, "states_at_the_fermi_level_per_eV_per_atom_of_its_element": {"Ti 3d": 1.03, "Nb 4d": 1.24, "Al 3p": 0.33}}, "structure": {"cell": {"a": 5.183, "b": 5.214, "c": 10.38}, "sites": [["Ti", "1a", 0, 0, 0], ["Nb", "2k", 0.2499, 0.5, 0], ["Nb", "2l", 0.2427, 0.5, 0.5], ["Nb", "2s", 0.5, 0, 0.1262], ["Nb", "2s", 0.5, 0, 0.3772], ["Nb", "4u", 0, 0.2465, 0.2517], ["Al", "1c", 0, 0, 0.5], ["Al", "2t", 0.5, 0.5, 0.2512]], "relaxed_in": "r²SCAN", "starting_structure": "a calculated one from the Alexandria database"}, "ground_state": {"method": "r²SCAN", "program": "our DFT code", "energy_above_hull_meV_per_atom": 16, "magnetic_order": "none"}, "notes_on_the_results": {"notes": ["Within 1.5 eV of the Fermi level the density of states, per eV and atom and averaged over about 0.1 eV, is highest (1.24) at +0.10 eV. It stays above half of that from −2.28 to +0.42 eV, which reaches beyond those 1.5 eV. Within 1.5 eV of the Fermi level it is lowest (0.38) at +0.60 eV."]}, "run_times": {"this_property": ["Our DFT code, r²SCAN single point with density of states (16 atoms, 196 k-points, 1,183-point k-mesh for the density of states): 50 s on 16 vCPUs (Intel Xeon)."]}}